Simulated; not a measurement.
{"formula": "Ni7InP2", "space_group": "I4/mmm", "property": "relaxed structure and formation energy", "method": {"name": "r²SCAN", "program": "dft", "known_error": "On compounds other than oxides and halides in our tests, it missed measured formation enthalpies by 0.06 eV per atom and volumes by 1.6% on average. Its competing phases and elements may have used any of our builds. Put on one zero, their energies agreed within 0.13 meV per atom in nine of ten, but about one magnetic run in fifty ended in another state."}, "notes": ["A learned potential took the relaxation's first steps, and DFT finished it. No distortion of lower symmetry was looked for, except any that an order of spins or orbitals brings, so the crystal may be unstable against one.", "The hull is built from a list of measured and predicted phases of these elements, in the same method. Most of those were relaxed by a learned potential and then loosely by DFT, which in a few left the potential's cell as it was.", "In our tests the cohesive energies of 22 transition metals missed by 0.4 eV per atom on average, and a compound carries its elements' errors in proportion.", "The states at the Fermi level are averaged over about 0.1 eV.", "A label such as Ni1 counts that element's sites, in the structure's order.", "Our list of phases has no other structure of this formula, so none was compared."], "structure": {"cell": {"a": 3.661, "c": 17.936}, "sites": [["Ni", "2a", 0, 0, 0], ["Ni", "4d", 0, 0.5, 0.25], ["Ni", "8g", 0, 0.5, 0.1069], ["In", "2b", 0, 0, 0.5], ["P", "4e", 0, 0, 0.1746]], "relaxed_in": "r²SCAN", "before_relaxation": {"source": "a calculated one from the Alexandria database", "space_group": "I4/mmm", "cell": {"a": 3.706, "c": 18.079}, "sites": [["Ni", "2a", 0, 0, 0], ["Ni", "4d", 0, 0.5, 0.25], ["Ni", "8g", 0, 0.5, 0.1072], ["In", "2b", 0, 0, 0.5], ["P", "4e", 0, 0, 0.1748]]}}, "values": {"formation_energy_eV_per_atom": -0.385, "energy_above_hull_meV_per_atom": 20, "cohesive_energy_eV_per_atom": 4.56, "band_gap_eV": 0.0, "states_at_fermi_level_per_eV_per_atom": 0.56, "unenhanced_sommerfeld_coefficient_mJ_per_K2_per_mol_of_atoms": 1.32, "density_g_per_cm3": 8.12, "volume_Å3_per_atom": 12.02, "magnetic_order": "none", "dimensions_of_bonding": 3, "is_polar": false, "nearest_neighbours_Å": {"Ni–P": 2.2, "Ni–In": 2.59}, "neighbours": {"Ni1": "4 In at 2.59 Å and 8 Ni at 2.65 Å [cuboctahedron]", "Ni2": "4 P at 2.28 Å and 6 Ni (2 at 2.57 and 4 at 2.59 Å) [NiP₄ tetrahedron]", "Ni3": "2 P at 2.20 Å (113° apart), 7 Ni (1 at 2.57, 4 at 2.59 and 2 at 2.65 Å) and 2 In at 2.65 Å", "In": "12 Ni (4 at 2.59 and 8 at 2.65 Å) [cuboctahedron]", "P": "8 Ni (4 at 2.20 and 4 at 2.28 Å) [PNi₈ cube]"}, "shortest_distances_of_other_pairs_Å": {"In–In": 3.66}, "lowest_mixture_of_other_formulas": [{"formula": "Ni21In2P6", "space_group": "Fm-3m", "share_of_atoms": 0.883, "formation_energy_eV_per_atom": -0.412, "structure_is_from": "the Materials Project"}, {"formula": "Ni2In3", "space_group": "P-3m1", "share_of_atoms": 0.065, "formation_energy_eV_per_atom": -0.223, "structure_is_from": "the Materials Project"}, {"formula": "Ni2P", "space_group": "Fm-3m", "share_of_atoms": 0.052, "formation_energy_eV_per_atom": -0.524, "structure_is_from": "Alexandria"}], "energy_above_that_mixture_meV_per_atom": 20}, "notes_on_the_results": {"notes": ["Through its 4 P, Ni2 shares edges with 6 Ni, and corners with 16 Ni (Ni–P–Ni 107 to 177°). Through its 2 P, Ni3 shares an edge with 1 Ni, and corners with 12 Ni (Ni–P–Ni 72 to 177°). That count leaves out In.", "The formation energy is relative to ferromagnetic fcc Ni, tetragonal In and black P (measured enthalpies usually start from red P or else from white P, which lies higher).", "The Ni₂P in the mixture lies 33 meV per atom below a measured form, which is in space group P-62m (COD 1537576).", "The relaxed crystal is itself among the listed phases, one from Alexandria.", "No lower state came from starting with parallel or opposed spins. The first, coarse run had moments, which died in the relaxation."]}, "run_times": {"relaxation_and_ground_state": ["The learned potential PET-OMat, first guess at the structure, which DFT may not use (10 atoms): 18 s on 4 vCPUs (AMD EPYC).", "r²SCAN single point, 9 runs: from 8 s (10 atoms, 256 k-points, light settings) to 43 s (20 atoms, 128 k-points, spin-polarised, light settings) on 4 vCPUs (AMD EPYC), summing to 2.5 min.", "r²SCAN single point, 2 runs (20 atoms, spin-polarised, light settings): 13 s (128 k-points) and 20 s (196 k-points) on 16 vCPUs (AMD EPYC).", "r²SCAN relaxation, 2 runs (10 atoms, 400 k-points, spin-polarised, 6 steps): 18 to 20 s each on 16 vCPUs (AMD EPYC).", "r²SCAN single point with band energies (10 atoms, 512 k-points, bands at 184 k-points): 17 s on 16 vCPUs (AMD EPYC).", "Together these used 35 vCPU-minutes."]}}